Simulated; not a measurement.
{"formula": "LaCuSeS", "space_group": "P2_1/c", "property": "lattice thermal conductivity", "of": {"temperature_K": 600}, "method": {"name": "the phonons' Boltzmann equation with three-phonon, four-phonon and isotope scattering, and wave-like tunnelling between branches, on forces from r²SCAN", "program": "The DFT code, phono3py 4.13 and FourPhonon 1.3, with our own scripts for the force constants", "known_error": "In our tests near 300 K, some in PBEsol, crystals that were too anharmonic for this method or had imaginary modes came out at 0.3 to 4 times the measured value."}, "notes": ["Se and S are ordered here on sites with like surroundings, over which a real sample may mix them at random. The conductivity is the ordered model's. Scattering by disorder is left out, so the disordered alloy's may be several times lower, above all where it mixes unlike masses.", "Wavevectors q are in the reciprocal axes of the conventional cell.", "The remaining notes are on the crystal's structure and ground state.", "r²SCAN puts Cu's and Ag's filled d levels too high, so such a compound's gap is typically 0.6 to 1.1 eV too narrow, and can close."], "caution": "Some of these results are doubtful; see the notes after them.", "structure": {"cell": {"a": 6.519, "b": 7.499, "c": 7.166, "beta": 96.47}, "sites": [["La", "4e", 0.1724, 0.0437, 0.2898], ["Cu", "4e", 0.4302, 0.6626, 0.4551], ["Se", "4e", 0.396, 0.1101, 0.7237], ["S", "4e", 0.0935, 0.7267, 0.4999]], "relaxed_in": "r²SCAN", "starting_structure": "a guess, made by putting other elements into another crystal's structure, and relaxing or resizing it with learned potentials"}, "values": {"conductivity_W_per_m_K": null}, "ground_state": {"method": "r²SCAN", "program": "dft", "energy_above_hull_meV_per_atom": 0, "magnetic_order": "none"}, "notes_on_the_results": {"notes": ["The conductivity isn't settled, since at 600 K the calculated widths of its phonons are on average 12.7% of their frequencies, and we trust this perturbation theory only up to 8%. Without four-phonon scattering, whose calculated rates are unsure once they are so high, the mean width would be 7.6%. The fitted force constants give no imaginary phonon.", "The solution itself came to 0.77 W/(m K), as a mean over directions. That and the figures below may be far off, and count as no values. In our tests, crystals that were too anharmonic mostly came out at 0.4 to 0.9 times their measured conductivities, but CuI at 4 times. The force constants were fitted to the forces in 86 randomly displaced supercells, with Born charges found by perturbation theory with r²SCAN.", "By direction, the solution came to 0.66 W/(m K) along a, 0.89 along b and 0.76 along c, and its principal values are 0.64, 0.77 and 0.89. The lowest lies 18° from the normal to b and c.", "The heat capacity is 1.88 MJ/(m³ K). In displacements as large as classical thermal motion's, the cubic forces are 29% of the harmonic ones. The strongest bonds set that figure, which says little of a loosely held atom. Over all the modes, most of which carry little heat, the phonons' widths are on average 12.7% of their frequencies, and would be 7.6% without four-phonon scattering. Four-phonon collisions make 24% of the scattering of those that carry the heat.", "Half of the heat is carried by phonons below 36 cm⁻¹, and nine tenths below 130, in a spectrum that reaches 302 and whose widest gap runs from 192 to 207. Half is carried by free paths of over 11 nm, in modes that hold 0.49% of the heat capacity. Half is carried by phonons that are faster than 2.2 km/s, and half by those that live longer than 4.8 ps. These medians follow whichever modes still carry the heat, so more scattering can raise them.", "By frequency, in steps of 25 cm⁻¹ from zero, the shares of the heat are 28, 47, 9, 2, 3, 2, 1, 0, 1 and 4%, with 3% above 250. By branch, counted from the lowest at each wavevector, the first 6 carry 31, 24, 26, 2, 1 and 0%, and the other 42 together 17%.", "These are the 8 modes with the largest shares of the heat on this mesh of 441 wavevectors, each with its number of equivalent wavevectors, its frequency, speed and lifetime, and their joint share: branch 3 at q = (1/9, 0, 0), ×2, 21 cm⁻¹, 3.6 km/s, 29 ps, 6.0%; branch 3 at q = (0, 1/7, 0), ×2, 31 cm⁻¹, 4.7 km/s, 8.9 ps, 3.7%; branch 3 at q = (1/9, 1/7, 0), ×4, 38 cm⁻¹, 4.1 km/s, 6.0 ps, 3.1%; branch 3 at q = (1/9, 0, −1/7), ×2, 35 cm⁻¹, 4.0 km/s, 11 ps, 2.9%; branch 1 at q = (1/9, 1/7, 0), ×4, 19 cm⁻¹, 2.2 km/s, 16 ps, 2.4%; branch 1 at q = (1/9, 0, 0), ×2, 13 cm⁻¹, 2.5 km/s, 24 ps, 2.3%; branch 2 at q = (0, 1/7, 1/7), ×4, 23 cm⁻¹, 2.5 km/s, 11 ps, 2.1%; branch 1 at q = (0, 0, 1/7), ×2, 16 cm⁻¹, 2.4 km/s, 17 ps, 1.9%. The modes nearest Γ also stand for the longer waves that the mesh misses, so their shares, and those of the lowest frequencies, depend on the mesh. The four-phonon rates are sampled at random, so the lifetime and share of a mode that is scattered mostly that way can be far off.", "It would be 27% higher without four-phonon scattering, the same with one isotope of each element, and the same by relaxation times, which treat every collision as resisting the flow. Tunnelling between modes gives 29% of it, or 0.22 W/(m K), which is left out of the shares of the heat above. Our own correction for the longest sound waves, which phono3py's mesh samples poorly, gives 12% of the conductivity. In grains of 100 nm, whose walls scatter every phonon, it is 0.67 W/(m K), or 87% as much. That includes 0.22 W/(m K) of tunnelling, which was calculated again with the walls' scattering added to the modes' widths. Of the heat in those grains, tunnelling aside, half is carried below 38 cm⁻¹ and nine tenths below 161, and the lowest three branches carry 77%. With tunnelling, the conductivity within such a grain is 0.55 W/(m K) along a, 0.80 along b and 0.68 along c. Tunnelling isn't calculated again for the mean values without four-phonon scattering and with one isotope of each element, but is held at 0.22 W/(m K).", "By the fitted force constants, the lowest optical mode at Γ is 61 cm⁻¹, with 83% of its kinetic energy on Cu and 12% on Se; and the lowest mode of the waves that double the cell, at q = (1/2, 0, 0), is 46 cm⁻¹, with 65% of its kinetic energy on La, 20% on Cu and 11% on S. A mode can be low because its atoms are heavy, so these shares needn't show which atom is held most loosely.", "At 600 K its phonons are strongly damped. Heat then also shifts their frequencies, which is left out, and can change the value by a third or more.", "A separate calculation of its harmonic spectrum, by frozen waves, found no imaginary mode at its own wavevectors."]}, "run_times": {"this_property": ["Drawing of randomly displaced supercells: 2 s on 4 vCPUs (Intel Xeon).", "r²SCAN single point, 90 runs: from 11 s (48 atoms, 6 k-points) to 60 s (80 atoms, 12 k-points) on 16 vCPUs, summing to 40 min.", "r²SCAN DFPT permittivity and Born charges with their ground state (16 atoms, 72 k-points, 252-point k-mesh for the density and further k-points of its own for the field's response): 4.5 min on 16 vCPUs (AMD EPYC).", "phono3py and FourPhonon, phonon Boltzmann transport with three-phonon scattering and randomly sampled four-phonon processes, after a fit of force constants to given forces (16 atoms, 441 three-phonon q-points): 4.5 min on 16 vCPUs (Intel Xeon).", "Together these used 13 vCPU-hours."]}}